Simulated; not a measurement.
{"formula": "Y2AgAl", "space_group": "P4/mmm", "property": "relaxed structure and formation energy", "method": {"name": "r²SCAN", "program": "dft", "known_error": "On alloys and other crystals with few anions or none in our tests, it missed measured formation enthalpies by 0.05 eV per atom and volumes by 1.5% on average. Its competing phases and elements may have used one too. Put on one zero, their energies agreed within 0.13 meV per atom in nine of ten, but about one magnetic run in fifty ended in another state."}, "notes": ["A learned potential took the relaxation's first steps, and DFT finished it. No distortion of lower symmetry was looked for, except any that an order of spins or orbitals brings, so the crystal may be unstable against one.", "The hull is built from a list of measured and predicted phases of these elements, in the same method. Most of those were relaxed by a learned potential and then loosely by DFT, which in a few left the potential's cell as it was.", "In our tests the cohesive energies of 22 transition metals missed by 0.4 eV per atom on average, and a compound carries its elements' errors in proportion.", "The states at the Fermi level are averaged over about 0.1 eV.", "The formation energy is relative to hcp Y (ferromagnetic in r²SCAN, unlike the real metal; the moments lower that metal by about 40 meV per Y atom), fcc Ag and fcc Al."], "values": {"formation_energy_eV_per_atom": -0.391, "energy_above_hull_meV_per_atom": 10, "cohesive_energy_eV_per_atom": 4.07, "band_gap_eV": 0.0, "states_at_fermi_level_per_eV_per_atom": 0.56, "unenhanced_sommerfeld_coefficient_mJ_per_K2_per_mol_of_atoms": 1.31, "density_g_per_cm3": 5.46, "volume_Å3_per_atom": 23.76, "magnetic_order": "none", "dimensions_of_bonding": 3, "is_polar": false, "nearest_neighbours_Å": {"Y–Ag": 3.13, "Y–Al": 3.15}, "neighbours": {"Y": "4 Ag at 3.13 Å, 4 Al at 3.15 Å and 4 Y at 3.56 Å", "Ag": "8 Y at 3.13 Å and 4 Ag at 3.56 Å", "Al": "8 Y at 3.15 Å"}, "shortest_distances_of_other_pairs_Å": {"Al–Al": 3.56, "Ag–Al": 3.76}, "lowest_mixture_of_other_formulas": [{"formula": "YAg", "space_group": "Pm-3m", "share_of_atoms": 0.5, "formation_energy_eV_per_atom": -0.323, "structure_is_from": "the Materials Project"}, {"formula": "YAl", "space_group": "Pbcm", "share_of_atoms": 0.5, "formation_energy_eV_per_atom": -0.479, "structure_is_by_analogy": true}], "energy_above_that_mixture_meV_per_atom": 10}, "structure": {"cell": {"a": 3.557, "c": 7.51}, "sites": [["Y", "2g", 0, 0, 0.2485], ["Ag", "1c", 0.5, 0.5, 0], ["Al", "1d", 0.5, 0.5, 0.5]], "relaxed_in": "r²SCAN", "before_relaxation": {"source": "a calculated one from the Alexandria database", "space_group": "P4/mmm", "cell": {"a": 3.565, "c": 7.554}, "sites": [["Y", "2g", 0, 0, 0.2499], ["Ag", "1c", 0.5, 0.5, 0], ["Al", "1d", 0.5, 0.5, 0.5]]}}, "notes_on_the_results": {"notes": ["Another structure of this formula, one from the Materials Project in space group Fm-3m, lies 3 meV per atom above the crystal, which counts as a tie, and its volume is about 2% larger.", "The relaxed crystal is itself among the listed phases, one from Alexandria.", "No lower state came from starting with parallel or opposed spins."]}, "run_times": {"relaxation_and_ground_state": ["The learned potential PET-MAD, first guess at the structure, which DFT may not use (4 atoms): 10 s on 4 vCPUs (AMD EPYC).", "r²SCAN single point, 11 runs: from 6 s (4 atoms, 384 k-points, light settings) to 14 s (8 atoms, 196 k-points, spin-polarised, light settings) on 4 vCPUs (AMD EPYC), summing to 1.8 min.", "r²SCAN relaxation (4 atoms, 384 k-points, 5 steps): 8 s on 4 vCPUs (AMD EPYC).", "r²SCAN relaxation (4 atoms, 2,250 k-points, 4 steps): 11 s on 16 vCPUs (AMD EPYC).", "r²SCAN single point with band energies (4 atoms, 486 k-points, bands at 214 k-points): 9 s on 4 vCPUs (AMD EPYC).", "Together these used 12 vCPU-minutes."]}}